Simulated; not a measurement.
{"formula": "Ag2PdF8", "space_group": "C2/m", "property": "a calculation that gave no result", "of": {"calculation": "magnetocrystalline anisotropy", "settings": {"functional": "r2SCAN", "self-consistent": false}}, "method": {"name": "magnetocrystalline anisotropy, for the crystal as relaxed in r²SCAN", "program": "dft"}, "notes": ["The remaining notes are on the crystal's structure and ground state.", "r²SCAN can choose the wrong magnetic order, or give one to a crystal that really has none."], "caution": "The crystal's structure or ground state is in some doubt; see the notes after the results.", "structure": {"cell": {"a": 9.01, "b": 7.105, "c": 4.659, "beta": 96.83}, "sites": [["Ag", "4i", 0.3582, 0, 0.7309], ["Pd", "2a", 0, 0, 0], ["F", "4i", 0.1259, 0, 0.6941], ["F", "4i", 0.4159, 0, 0.2476], ["F", "8j", 0.1302, 0.1877, 0.1932]], "relaxed_in": "r²SCAN", "starting_structure": "a calculated one from the Alexandria database"}, "ground_state": {"method": "r²SCAN", "program": "dft", "energy_above_hull_meV_per_atom": 37, "magnetic_order": "antiferromagnetic"}, "notes_on_the_results": {"notes": ["The anisotropy is not settled, since second variation couldn't be solved, and self-consistent runs alone aren't made for an order of so low a symmetry. The finest k-mesh has 60 points, with a smearing of 0.05 eV.", "The remaining notes are on the crystal's structure and ground state.", "Without a U, the gap in r²SCAN of a compound with moments on an open d shell can be several times too narrow."]}, "run_times": {"this_calculation": ["r²SCAN single point with force-theorem magnetic anisotropy, stopped by an error (22 atoms, 60 k-points, spin-polarised): 86 s on 16 vCPUs (AMD EPYC).", "r²SCAN single point (22 atoms, 60 k-points, spin-polarised): 50 s on 16 vCPUs (AMD EPYC).", "pymatgen, Ewald sums of magnetic dipoles: 1 s on 4 vCPUs (AMD EPYC).", "Together these used 36 vCPU-minutes."]}}